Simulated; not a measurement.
{"formula": "BaLu2CoO5", "space_group": "Pnma", "property": "magnetic ground state among collinear orders", "method": {"name": "r²SCAN+U (U = 2.3 eV on Co)", "program": "dft", "known_error": "On oxides and halides with a U in our tests, it told rightly whether a magnet has a net moment or is an antiferromagnet in 158 of 184, missed measured ordered moments by 0.3 μB on average, and gave an order to 10 of 11 that really have none. Its competing phases and elements may have used any of our builds. Put on one zero, their energies agreed within 0.13 meV per atom in nine of ten, but about one magnetic run in fifty ended in another state."}, "notes": ["The moments are spins alone, and a site's is that within a sphere whose radius is about 0.4 of its atom's shortest bond.", "A label such as O1 counts that element's sites, in the structure's order.", "In our tests on oxides, the gap in r²SCAN with a U missed measured ones by 0.5 eV on average, and was about as often too wide as too narrow."], "caution": "Some of these results are doubtful; see the notes after them.", "values": {"magnetic_order": "antiferromagnetic", "kind_of_order_is_decided_in_this_method": true, "net_moment_μB_per_formula_unit": 0.0, "site_moments_μB": {"Co": [2.49, -2.49], "O1": [0.06, -0.06], "O2": [0.05, -0.05], "O3": [0.05, -0.05]}, "list_of_orders": [{"order": "the ground state's order (spins opposed in half of the Co–Co pairs at 5.06 Å, half at 5.38 Å, none at 6.11 Å and all at 6.97 Å)", "energy_meV_per_magnetic_atom": -1.8}, {"order": "spins opposed in half of the Co–Co pairs at 5.06 Å, half at 5.38 Å, none at 6.11 Å and none at 6.97 Å", "energy_meV_per_magnetic_atom": -1.8}, {"order": "spins opposed in none of the Co–Co pairs at 5.06 Å, all at 5.38 Å, all at 6.11 Å and none at 6.97 Å", "energy_meV_per_magnetic_atom": -1.3}, {"order": "spins opposed in half of the Co–Co pairs at 5.06 Å, half at 5.38 Å, half at 6.11 Å and all at 6.97 Å", "energy_meV_per_magnetic_atom": -1.2}, {"order": "spins opposed in all of the Co–Co pairs at 5.06 Å, none at 5.38 Å, all at 6.11 Å and none at 6.97 Å", "energy_meV_per_magnetic_atom": -0.7}, {"order": "parallel spins", "energy_meV_per_magnetic_atom": 0}]}, "structure": {"cell": {"a": 12.117, "b": 5.647, "c": 6.972}, "sites": [["Ba", "4c", 0.0999, 0.25, 0.0801], ["Lu", "4c", 0.2081, 0.25, 0.6217], ["Lu", "4c", 0.4257, 0.25, 0.9021], ["Co", "4c", 0.347, 0.25, 0.3073], ["O", "4c", 0.3968, 0.25, 0.5801], ["O", "8d", 0.0654, 0.5013, 0.6652], ["O", "8d", 0.2248, 0.5005, 0.3643]], "relaxed_in": "r²SCAN+U (U = 2.3 eV on Co)", "starting_structure": "a calculated one from the Materials Project"}, "ground_state": {"method": "r²SCAN+U", "program": "dft", "energy_above_hull_meV_per_atom": 1}, "notes_on_the_results": {"notes": ["By their coarse meshes of k-points, the list's energies can be several meV off.", "Learned potentials relaxed some other structures of this formula and put them higher, and DFT didn't calculate them, so one may still be lower.", "Spins are opposed in half of the Co–Co pairs at 5.06 Å and in half at 5.38 Å. The spins form alternating (011) layers, 4.4 Å apart.", "This is the lowest state found from 14 collinear starts. The list's distances and energies, per Co, are from rougher runs with fewer k-points, on the structure relaxed from parallel spins. With the full k-points, and relaxed only where that promised a gain, this state lies 1.8 meV per Co below parallel spins. Relaxing this order promised next to no gain, so its structure is the one to which the parallel start relaxed. The list leaves out further states, from −1.2 up.", "The electrons with a U may settle in several states, and this is the lowest that a search found in this cell."]}}